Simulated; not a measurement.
{"formula": "Pu3Co", "space_group": "Cmcm", "property": "magnetic ground state among collinear orders", "method": {"name": "r²SCAN", "program": "dft", "known_error": "On compounds of Ce, Yb and the actinides in our tests, it told rightly whether a magnet has a net moment or is an antiferromagnet in 29 of 41, and gave moments to 30 of 43 that have no magnetic order."}, "notes": ["The moments are spins alone, and a site's is that within a sphere whose radius is about 0.4 of its atom's shortest bond.", "A label such as Pu1 counts that element's sites, in the structure's order.", "The values with spin–orbit coupling rest on a further run, with no atom moved and the spins started along c. All the others leave it out.", "A partly filled 5f shell has several states in r²SCAN, and a calculation can end in one that is up to 0.1 eV per atom above the lowest, with another gap and another ranking of the magnetic orders. In our tests, r²SCAN's volumes for metals with moments on plutonium ran from 6% too small to 10% too large.", "The moments on plutonium are the spins alone, without the orbital moment, which opposes the spin and is usually as large or larger. The real moments on plutonium, and their order, may be quite different, and in many such metals they vanish. With five 5f electrons plutonium's real moment is about 1 μB at most, and with six it is zero, so a larger spin here doesn't mean a larger real moment.", "DFT can miss strong correlation in the 5f bands of plutonium, so the real states at the Fermi level may be quite different.", "r²SCAN can give a metal moments that are too large, or that the real one lacks, and can choose the wrong order."], "caution": "Some of these results are doubtful; see the notes after them.", "values": {"magnetic_order": "antiferromagnetic", "kind_of_order_is_decided_in_this_method": true, "net_moment_μB_per_formula_unit": 0.0, "site_moments_μB": {"Pu1": [4.96, -4.96], "Pu2": [4.82, -4.82], "Co": [1.2, -1.2]}, "with_spin_orbit": {"sizes_of_spin_moments_μB": {"Pu": {"from": 4.56, "to": 4.7}, "Co": 1.15}}, "without_it_on_the_same_k_points": {"sizes_of_spin_moments_μB": {"Pu": {"from": 4.82, "to": 4.96}, "Co": 1.19}}, "list_of_orders": [{"order": "the ground state's order (spins opposed in none of the Pu2–Pu2 pairs at 3.38 Å, all at 3.49 Å, none of the Pu1–Pu2 pairs at 3.49 Å and none of the Pu2–Pu2 pairs at 3.52 Å)", "energy_meV_per_magnetic_atom": -10.9}, {"order": "parallel spins on Pu1 and Pu2 with Co opposed", "energy_meV_per_magnetic_atom": 0}, {"order": "spins opposed in all of the Pu2–Pu2 pairs at 3.38 Å, all at 3.49 Å, all of the Pu1–Pu2 pairs at 3.49 Å and none of the Pu2–Pu2 pairs at 3.52 Å", "energy_meV_per_magnetic_atom": 13.7}]}, "structure": {"cell": {"a": 3.496, "b": 11.691, "c": 9.204}, "sites": [["Pu", "4c", 0, 0.0761, 0.25], ["Pu", "8f", 0, 0.3636, 0.0603], ["Co", "4c", 0, 0.7684, 0.25]], "relaxed_in": "r²SCAN", "starting_structure": "a measured one from the Crystallography Open Database"}, "ground_state": {"method": "r²SCAN", "program": "dft", "energy_above_hull_meV_per_atom": 0}, "notes_on_the_results": {"notes": ["By their coarse meshes of k-points, the list's energies can be several meV off.", "Its volume ends 7% larger and its cell's b ends 7% longer than in the measured structure from which it began, which is beyond the usual error.", "Spins are opposed in all of the Co–Pu2 pairs at 2.71 Å and in all of the Co–Pu1 pairs at 2.85 Å.", "This is the lowest state found from 61 collinear starts. The list's distances and energies, per Pu or Co atom, are from rougher runs with fewer k-points, on the structure relaxed from parallel spins. With the two compared states relaxed and with the full k-points, this state lies 17.8 meV per Pu or Co atom below the state whose large Pu spins are parallel. The list leaves out further states, from +22 up."]}}